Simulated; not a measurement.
{"formula": "CePtIn4", "space_group": "Cmcm", "property": "orbital make-up of the electronic states", "method": {"name": "r²SCAN, with Löwdin's projections of the states", "program": "our DFT code", "known_error": "In our tests on 61 crystals, our DFT code and VASP agreed within 0.05 eV on a centre and 1 point on a share nine times in ten, but another choice of orbitals often changes a share by 10 to 60% of itself, and typically moves a centre by 0.1 eV, or by 0.3 for an early metal's d and 0.7 for a metal's p."}, "notes": ["Our DFT code projects the states on free atoms' orbitals, made orthogonal by Löwdin's method, and our own script averages over energy, so counts and shares are approximate.", "A shell's centre is the mean energy of the middle 80% of its filled states, over all its element's atoms, and its marks are the means around their 10% and 90% points. Its count includes its share of the bonds, so a formally empty shell has one too.", "Energies are from the Fermi level, and states are counted down to −12 eV, or −17 for Ce 5d, In 5s and In 5p. A shell may have gaps between its marks, so its centre is a mean and needn't be a level. Weight in a distant band can pull a mark far out, and the centre too.", "Densities of states are of both spins, and are converged to about 5%, except beside narrow peaks and in dips. Those at the Fermi level are averaged over about 0.1 eV, so beside a steep edge they take in its tail.", "The rest of the states lies in shells that aren't named, such as most elements' outer s, or in no orbital, as between the atoms. Most metals' empty p shells aren't projected on, so their neighbours' counts and shares take in part of that weight.", "The d shell of Ce is wide enough to take in part of the neighbours' states, so its weight in the filled states and at the Fermi level can be too high.", "These states are calculated without spin–orbit coupling, which would split Ce 4f, In 5p and Pt 5d.", "The remaining notes are on the crystal's structure and ground state.", "r²SCAN leaves the 4f electron of trivalent Ce at the Fermi level, which can make an insulator a metal. A partly filled 4f shell has several states in r²SCAN, and a calculation can end in one that is up to 0.1 eV per atom above the lowest.", "r²SCAN can give a metal moments that are too large, or that the real one lacks, and can choose the wrong order."], "values": {"filled_shells": {"Ce 5d": {"electrons_per_atom": 2.1, "centre_eV": -2.39, "lower_mark_eV": -6.4, "upper_mark_eV": -0.5}, "Ce 4f": {"electrons_per_atom": 1.2, "centre_eV": -0.51, "lower_mark_eV": -1.2, "upper_mark_eV": -0.3}, "Pt 5d": {"electrons_per_atom": 9.0, "centre_eV": -3.66, "lower_mark_eV": -5.1, "upper_mark_eV": -2.2}, "In 5s": {"electrons_per_atom": 1.1, "centre_eV": -5.75, "lower_mark_eV": -8.7, "upper_mark_eV": -1.9}, "In 5p": {"electrons_per_atom": 2.0, "centre_eV": -3.25, "lower_mark_eV": -7.4, "upper_mark_eV": -0.7}}, "states_at_the_fermi_level_per_eV_per_atom": 0.36, "mean_states_per_eV_per_atom_in_ranges_from_the_fermi_level": {"−1.5 to 0 eV": 0.57, "−0.3 to 0 eV": 0.39, "0 to 0.3 eV": 0.38, "0 to 1.5 eV": 1.41}, "shares_at_the_fermi_level_percent": {"In 5p": 39, "Ce 4f": 21, "Ce 5d": 21, "In 5s": 9, "Pt 5d": 7, "the rest": 4}, "states_at_the_fermi_level_per_eV_per_atom_of_its_element": {"Ce 5d": 0.44, "Ce 4f": 0.45, "Pt 5d": 0.14, "In 5s": 0.046, "In 5p": 0.21}}, "structure": {"cell": {"a": 4.557, "b": 16.957, "c": 7.397}, "sites": [["Ce", "4c", 0, 0.3794, 0.25], ["Pt", "4c", 0, 0.7243, 0.25], ["In", "4a", 0, 0, 0], ["In", "4c", 0, 0.5674, 0.25], ["In", "8f", 0, 0.1834, 0.0479]], "relaxed_in": "r²SCAN", "starting_structure": "a calculated one from the Open Quantum Materials Database"}, "ground_state": {"method": "r²SCAN", "program": "our DFT code", "energy_above_hull_meV_per_atom": 2, "magnetic_order": "antiferromagnetic"}, "notes_on_the_results": {"notes": ["Within 1.5 eV of the Fermi level the density of states, per eV and atom and averaged over about 0.1 eV, is highest (3.94) at +1.45 eV. Within 1.5 eV of the Fermi level it is lowest (0.36) at the Fermi level."]}, "run_times": {"this_property": ["Our DFT code, r²SCAN single point with density of states, with its SCF unconverged (24 atoms, 5×5×5 k-mesh, 648-point k-mesh for the density of states, spin-polarised): 12 min on 16 vCPUs (AMD EPYC).", "Our DFT code, r²SCAN single point with density of states (24 atoms, 5×5×5 k-mesh, 648-point k-mesh for the density of states, spin-polarised): 34 min on 32 vCPUs (AMD EPYC).", "Together these used 21 vCPU-hours."]}}